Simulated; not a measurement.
{"formula": "Zr5Al", "space_group": "P4/mmm", "property": "plasma frequency and Fermi velocity", "method": {"name": "r²SCAN", "program": "The DFT code and BoltzTraP2 26.3.1", "known_error": "In our tests on 28 metals, its plasma frequencies missed the measured ones by 13% in the median and were mostly too high, most of all in the magnets Fe and FeSn, at 1.7 and 2.6 times the measured."}, "notes": ["BoltzTraP2 interpolated the bands from 162 irreducible k-points. The sums over the Fermi surface are at 300 K, without spin–orbit coupling. The plasma frequency is Drude's, unscreened. All electrons are taken to have one mean free path λ, which isn't calculated. Correlations that make electrons heavier are left out."], "caution": "The crystal's structure or ground state is in some doubt; see the notes after the results.", "values": {"plasma_frequency_eV": 4.33, "rms_fermi_velocity_1e5_m_per_s": 3.89, "resistivity_times_mean_free_path_1e-16_ohm_m2": 11.1, "lowest_plasma_frequency_eV": 3.42, "highest_plasma_frequency_eV": 4.71, "resistivity_times_mean_free_path_along_best_axis_1e-16_ohm_m2": 8.87, "resistivity_times_mean_free_path_along_worst_axis_1e-16_ohm_m2": 21.8}, "structure": {"cell": {"a": 3.166, "c": 13.19}, "sites": [["Zr", "1a", 0, 0, 0], ["Zr", "2g", 0, 0, 0.3496], ["Zr", "2h", 0.5, 0.5, 0.1732], ["Al", "1d", 0.5, 0.5, 0.5]], "relaxed_in": "r²SCAN", "starting_structure": "a calculated one from the Alexandria database"}, "ground_state": {"method": "r²SCAN", "program": "dft", "energy_above_hull_meV_per_atom": 95, "magnetic_order": "none"}, "notes_on_the_results": {"notes": ["The plasma frequency is 4.71 eV in the ab plane and 3.42 along c, with a root mean square of 4.33. On their own k-mesh, these sums have 1.05 states per eV and atom at the Fermi level.", "The resistivity times λ is 8.87 × 10⁻¹⁶ Ω m² in the ab plane and 21.8 along c, with a harmonic mean of 11.1.", "The remaining notes are on the crystal's structure and ground state.", "Another structure of this formula, one from Alexandria in space group Cmmm, lies 58 meV per atom below the crystal."]}, "run_times": {"this_property": ["r²SCAN single point with band energies, 2 runs (6 atoms, 324 k-points): 17 s (bands at 77 k-points) and 21 s (bands at 162 k-points) on 4 vCPUs (Intel Xeon).", "r²SCAN single point with band energies (6 atoms, 324 k-points, bands at 320 k-points): 4 s on 16 vCPUs (AMD EPYC).", "BoltzTraP2, band interpolation and Boltzmann transport, 2 runs (6 atoms, 7 bands): 4 s (77 irreducible k-points) and 4 s (162 irreducible k-points) on 4 vCPUs (AMD EPYC).", "Together these used 4.1 vCPU-minutes."]}}